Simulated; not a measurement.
{"formula": "HfTi2Sn", "space_group": "Cmcm", "property": "Bader charges", "method": {"name": "r²SCAN, with Bader's analysis of the density", "program": "our DFT code", "known_error": "In our tests on over 100 crystals, our DFT code's and VASP's mean charges of an element differed by 0.01 e in the median, and by about 0.3 e at most, in perchlorates, where our DFT code's match a calculation with all the electrons."}, "notes": ["A Bader charge is not an oxidation state: in a salt it's usually smaller, and in an alloy it also counts how the atoms share the space.", "Our own script averages the atoms' charges, and gives any maximum of the density on a bond between two like atoms of a non-metal or metalloid to those atoms.", "Electrons between the atoms, as in an electride, count as an atom's unless the density has a maximum there.", "The values leave out spin–orbit coupling."], "caution": "The crystal's structure or ground state is in some doubt; see the notes after the results.", "structure": {"cell": {"a": 6.445, "b": 9.85, "c": 4.841}, "sites": [["Hf", "4c", 0, 0.1257, 0.25], ["Ti", "8g", 0.2215, 0.4059, 0.25], ["Sn", "4c", 0, 0.6715, 0.25]], "relaxed_in": "r²SCAN", "starting_structure": "a calculated one, made by putting other elements into a structure from the Materials Project or the Crystallography Open Database and relaxing it with the learned potential PET-OMat"}, "values": {"mean_charges_e": {"Hf": 0.51, "Ti": 0.57, "Sn": -1.64}, "mean_basin_volumes_Å3": {"Hf": 19.4, "Ti": 14.4, "Sn": 28.6}}, "ground_state": {"method": "r²SCAN", "program": "our DFT code", "energy_above_hull_meV_per_atom": 0, "magnetic_order": "antiferromagnetic"}, "notes_on_the_results": {"notes": ["The remaining notes are on the crystal's structure and ground state.", "Only some starts reach its moments, and DFT often gives such a metal moments that the real one lacks, so this one's may not be real."]}, "run_times": {"this_property": ["Our DFT code, r²SCAN single point with Bader charges (16 atoms, 288 k-points, spin-polarised): 53 s on 16 vCPUs (AMD EPYC)."]}}